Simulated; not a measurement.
{"formula": "CdBe2Se3", "space_group": "Fdd2", "property": "self-trapping of a carrier as a small polaron", "of": {"carrier": "electron"}, "method": {"name": "r²SCAN supercell at one k-point, searched from several distortions in PBEsol, with the carrier's self-interaction avoided by taking its energy from an orbital of the distorted, neutral cell and its forces from a run with a twentieth of it, and corrected for the cell's size", "program": "VASP 6.6.1, with our DFT code for the permittivities, and pydefect 0.10.1 for the correction", "known_error": "In 34 cases in oxides and halides, of which only three were free holes, it agreed with measurement on whether a carrier traps itself."}, "notes": ["A starting distortion around a single atom was calculated for Be and Cd, and for no other element.", "The remaining notes are on the crystal's structure and ground state.", "The gap in r²SCAN is typically 20 to 30% too narrow, by our tests."], "structure": {"cell": {"a": 7.817, "b": 23.376, "c": 10.769}, "sites": [["Cd", "16b", 0.0056, 0.172, 0], ["Be", "8a", 0, 0, 0.0007], ["Be", "8a", 0, 0, 0.4989], ["Be", "16b", 0.0016, 0.1649, 0.4972], ["Se", "16b", 0.0033, 0.2635, 0.1389], ["Se", "16b", 0.0268, 0.4243, 0.6218], ["Se", "16b", 0.0283, 0.082, 0.6102]], "relaxed_in": "r²SCAN", "starting_structure": "a calculated one from the Alexandria database"}, "values": {"trapping_energy_eV": 0.0}, "ground_state": {"method": "r²SCAN", "program": "our DFT code", "energy_above_hull_meV_per_atom": 52, "magnetic_order": "none"}, "notes_on_the_results": {"notes": ["The supercell has 72 atoms, and its images lie 10.8 Å apart. In that cell, at one mean-value k-point, away from Γ, VASP relaxed five starting distortions with PBEsol, and then with r²SCAN the lowest that stayed localised and the likeliest that didn't. In r²SCAN, at that k-point, the undistorted cell's lowest empty orbital is 41% on Se, 29% on Cd and 29% on Be, counting only what lies within spheres about the atoms, which would miss much of it if it is s-like. The electron's level is the energy of the lowest empty orbital of the distorted, neutral cell.", "A localised electron is only metastable, and costs 0.32 eV more than a free one at the conduction-band bottom. So the trapping energy is given as 0. Its level lies 0.53 eV below that edge, and the distortion costs 0.85 eV.", "32% of its orbital is on one Cd, with 33% in all on three Se nearby. The Cd's 4 bonds to Se, of 2.61 Å, lengthen by between 0.06 and 0.34 Å. The Cd moves 0.60 Å relative to those neighbours.", "These energies already include pydefect's correction for the cell's small size, mostly for the ions' polarisation beyond it. It lowers the electron's energy by 0.09 eV and deepens its level by 0.19 eV, but those parts depend on the supercell, and only the totals belong to the crystal. The correction uses a high-frequency permittivity of 5.8 to 6.1 by axis, and a static permittivity of 8.8 to 9.3 by axis."]}, "run_times": {"this_property": ["Our DFT code, r²SCAN single point (24 atoms, 25 k-points): 26 s on 4 vCPUs (AMD EPYC).", "Our DFT code, r²SCAN DFPT Γ-point phonons, permittivity and Born charges with their ground state (24 atoms, 32 k-points, further k-points of its own for the field's response): 3.4 min on 16 vCPUs (AMD EPYC).", "pydefect, finite-size charge corrections, 2 runs: 4 to 6 s each on 4 vCPUs (AMD EPYC)."]}}